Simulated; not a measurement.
{"formula": "In4Sb2S9", "space_group": "P-3c1", "property": "Seebeck coefficient against doping and temperature", "of": {"carriers": "electrons"}, "method": {"name": "Boltzmann equation at a constant relaxation time, on HSE06's bands with spin–orbit coupling, as our own script fitted them to its levels and r²SCAN's", "program": "The DFT code and BoltzTraP2 26.3.1", "known_error": "In our only tests with gaps over 1 eV in r²SCAN, on three oxides and TiCoSb, whose gaps reach 2.2 eV, it fell short of all 14 measured coefficients, typically by a third. Our checks add no k-points between the lines that a note describes, so a value can occasionally be off by several times what they show, above all where many bands cross near an edge, as in a supercell."}, "notes": ["Each mass is that of one parabolic band with as many electrons and the same conductivity or Seebeck coefficient.", "The values without an axis are for grains of all orientations side by side.", "While one sign of carrier conducts, the coefficient depends on how the relaxation time changes with energy, and not on its length. The second set of values has scattering in proportion to the density of states, which in doped crystals missed measurements by more, nearly always falling short, and sometimes had the wrong sign.", "The highest power factor is sought among the dopings of 10¹⁷ to 10²¹ per cm³ that give the coefficient the carriers' own sign, and leave the Fermi level within 0.5 eV of the gap.", "Doping only moves the Fermi level in the static crystal's bands, which is crude at 10²¹ per cm³. Phonon drag and polarons are left out, and whether the crystal can be so doped or so heated isn't calculated."], "caution": "The crystal's structure or ground state is in some doubt; see the notes after the results.", "structure": {"cell": {"a": 6.696, "c": 18.136}, "sites": [["In", "4d", "1/3", "2/3", 0.0211], ["In", "4d", "1/3", "2/3", 0.3164], ["Sb", "4c", 0, 0, 0.1485], ["S", "6f", 0.3167, 0, 0.25], ["S", "12g", 0.035, 0.3739, 0.919]], "relaxed_in": "r²SCAN", "starting_structure": "a calculated one from the Alexandria database"}, "values": {"net_doping_per_cm3": [1e+18, 1e+19, 1e+20, 1e+21], "seebeck_coefficient_microvolt_per_K": {"300 K": [-543, -355, -193, -52], "600 K": [-661, -464, -271, -97], "900 K": [-706, -510, -313, -126]}, "seebeck_coefficient_with_scattering_by_density_of_states_microvolt_per_K": {"300 K": [-360, -170, null, null], "600 K": [-513, -317, -143, -59], "900 K": [-597, -400, -214, -79]}, "seebeck_coefficient_by_axis_microvolt_per_K": {"a": {"300 K": [-535, -347, -186, -59], "600 K": [-660, -463, -271, -104], "900 K": [-711, -514, -318, -133]}, "c": {"300 K": [-561, -373, -206, null], "600 K": [-663, -465, -270, -82], "900 K": [-695, -502, -304, -110]}}, "conductivity_over_relaxation_time_1e18_per_ohm_m_s": {"300 K": [0.053, 0.51, 4.4, 34], "600 K": [0.04, 0.4, 3.8, 32], "900 K": [0.035, 0.35, 3.4, 30]}, "conductivity_over_relaxation_time_by_axis_1e18_per_ohm_m_s": {"a": {"300 K": [0.055, 0.52, 4.4, 33], "600 K": [0.039, 0.39, 3.8, 33], "900 K": [0.035, 0.35, 3.4, 31]}, "c": {"300 K": [0.049, 0.48, 4.4, 37], "600 K": [0.04, 0.4, 3.9, 32], "900 K": [0.035, 0.35, 3.4, 28]}}, "undoped_seebeck_coefficient_microvolt_per_K": {"900 K": -293}, "undoped_seebeck_coefficient_with_scattering_by_density_of_states_microvolt_per_K": {"900 K": -589}, "undoped_seebeck_coefficient_by_axis_microvolt_per_K": {"a": {"900 K": -552}, "c": {"900 K": null}}, "undoped_conductivity_over_relaxation_time_1e18_per_ohm_m_s": {"900 K": 0.0026}, "undoped_conductivity_over_relaxation_time_by_axis_1e18_per_ohm_m_s": {"a": {"900 K": 0.0021}, "c": {"900 K": 0.0034}}, "undoped_carriers_of_each_sign_per_cm3": {"900 K": 4.8e+16}, "fermi_level_above_the_conduction_band_bottom_eV": {"300 K": [-0.07, -0.01, 0.06, 0.2], "600 K": [-0.24, -0.12, 0.01, 0.19], "900 K": [-0.43, -0.25, -0.07, 0.17]}, "conductivity_mass_in_electron_masses": {"300 K": [0.53, 0.55, 0.64, 0.82], "600 K": [0.71, 0.71, 0.74, 0.87], "900 K": [0.81, 0.81, 0.83, 0.95]}, "seebeck_mass_in_electron_masses": {"300 K": [1.5, 1.6, 1.9, 1.8], "600 K": [1.8, 1.8, 1.9, 1.7], "900 K": [1.8, 1.8, 1.8, 1.6]}, "highest_power_factor_over_relaxation_time_1e10_W_per_m_K2_s": {"300 K": 18, "600 K": 37, "900 K": 52}, "doping_at_that_power_factor_per_cm3": {"300 K": 2e+20, "600 K": 4e+20, "900 K": 5e+20}, "seebeck_coefficient_at_that_power_factor_microvolt_per_K": {"300 K": -146, "600 K": -162, "900 K": -174}, "gap_of_these_bands_eV": 1.43}, "ground_state": {"method": "r²SCAN", "program": "dft", "energy_above_hull_meV_per_atom": 82, "magnetic_order": "none"}, "notes_on_the_results": {"notes": ["The bands are r²SCAN's, corrected by a fit to HSE06's own levels at 45 k-points. Near the edges the fit misses a point that is left out of it by about 11 meV, on average.", "The bands have a gap of 1.43 eV, against a gap of 1.11 eV in r²SCAN with spin–orbit coupling.", "The sums count the calculated bands' states within 1.2 eV of the band edges, with BoltzTraP2's limit on the Fermi function's argument (fd._FD_XMAX) set to 60. For the second set, our script finds the mean squared velocity at each energy in bins of 0.005 meV, on up to eight randomly shifted k-meshes.", "BoltzTraP2 interpolated the bands from 837 k-points that symmetry leaves distinct, and misses further points near the edges by about 2 meV. The crystal's lattice planes lie up to 18.1 Å apart, so each k-point near a band edge was put on a line of 16 across the zone, at right angles to those planes. As a check, the sums were repeated with lines of half as many, and with a Fourier series that is smoother from one line to the next, each time with other random shifts. That changes the given tables of Seebeck coefficients and conductivities by 5% or less, with a coefficient's size taken as at least 86 μV/K and at most 500. Any that it changes by over 5%, or doesn't give, is null, as is an axis's coefficient wherever its conductivity is. So is any mass or power factor that rests on one, or itself changes by over 10%, or whose best doping isn't settled.", "The undoped values hang on the gap, and the coefficient above all on the assumption that electrons and holes have the same relaxation time. At 900 K they hold only for a perfect crystal, since a real one's defects can outnumber so few carriers. At 300 and 600 K so few carriers cross the gap that they aren't given.", "The remaining notes are on the crystal's structure and ground state.", "Without spin–orbit coupling, a narrow gap in r²SCAN of a compound of Sb, Te, Hg or Tl can be too wide as well as too narrow."]}, "run_times": {"this_property": ["r²SCAN+SOC single point with band energies, 10 runs (30 atoms, 36 k-points): from 18 s (bands at 3 k-points) to 2.7 min (bands at 47 k-points) on 16 vCPUs (Intel Xeon), summing to 16 min.", "Gaussian-process model of a hybrid's correction to the bands, 4 runs: 1 to 3 s each on 4 vCPUs (AMD EPYC), summing to 9 s.", "HSE06+SOC single point with band energies, 7 runs (30 atoms, 9 k-points, bands at 6 k-points, light settings): 6.0 to 11 min each on 32 vCPUs (Intel Xeon), summing to 59 min.", "r²SCAN+SOC single point with band energies, 10 runs (30 atoms, 36 k-points): from 87 s to 5.9 min (both of those: bands at 54 k-points) on 16 vCPUs (Intel Xeon), summing to 26 min.", "BoltzTraP2, band interpolation and Boltzmann transport, 3 runs (30 atoms, 13 bands): from 11 s (425 irreducible k-points) to 20 s (837 irreducible k-points) on 4 vCPUs (AMD EPYC), summing to 45 s.", "Together these used 43 vCPU-hours."]}}